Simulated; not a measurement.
{"formula": "Hf2NbZn", "space_group": "P4/mmm", "property": "electric field gradients and quadrupole couplings", "method": {"name": "r²SCAN", "program": "dft", "known_error": "In our tests on 74 crystals, 83 quadrupole couplings of various elements lay typically 10% from the measured ones, and within 25% four times in five, though small ones can be far off."}, "notes": ["The gradients are for atoms at rest. Vzz is the tensor's principal value of largest size. A coupling is the size of eQVzz/h, for the isotope's tabulated quadrupole moment Q (Stone, IAEA, INDC(NDS)-0833, 2021).", "Spin–orbit coupling is left out, which can move the gradients at and beside Hf. In our tests it moved some heavy elements' by next to nothing, and Bi's in Bi₂Se₃ by over half."], "caution": "Some of these results are doubtful; see the notes after them.", "structure": {"cell": {"a": 4.307, "c": 4.054}, "sites": [["Hf", "2e", 0, 0.5, 0.5], ["Nb", "1a", 0, 0, 0], ["Zn", "1c", 0.5, 0.5, 0]], "relaxed_in": "r²SCAN", "starting_structure": "a calculated one from the Alexandria database"}, "values": {"sites": {"Hf": {"Vzz_1e21_V_per_m2": 6.06, "asymmetry": 0.45, "isotope": "177Hf", "quadrupole_coupling_size_MHz": 494, "highest_NQR_line_MHz": 104}, "Nb": {"Vzz_1e21_V_per_m2": -4.13, "asymmetry": 0.0, "Vzz_axis": "along c", "isotope": "93Nb", "quadrupole_coupling_size_MHz": 32.0, "highest_NQR_line_MHz": 5.33}, "Zn": {"Vzz_1e21_V_per_m2": -0.86, "asymmetry": 0.0, "isotope": "67Zn", "quadrupole_coupling_size_MHz": 2.54, "highest_NQR_line_MHz": 0.761}}}, "ground_state": {"method": "r²SCAN", "program": "dft", "energy_above_hull_meV_per_atom": 93, "magnetic_order": "none"}, "notes_on_the_results": {"notes": ["By Löwdin's projections, Nb's d orbitals hold 4.61 electrons, and dxy + dx²−y² − (dxz + dyz)/2 − dz² is −0.16, with z along the axis of Vzz. These counts move charge from anions to cations, so they compare only between sites with like neighbours, and to about 0.03 electron. A positive imbalance makes Vzz more positive, but uneven p orbitals, which aren't counted, often outweigh it.", "At Hf and Zn, a coarser mesh of k-points may change the gradient by up to a quarter, or by 0.04 × 10²¹ V/m² where it is small."]}, "run_times": {"this_property": ["r²SCAN single point with electric field gradients (4 atoms, 12,844 k-points): 19 s on 16 vCPUs (Intel Xeon).", "r²SCAN single point with electric field gradients (4 atoms, 5,096 k-points): 27 s on 4 vCPUs (AMD EPYC).", "r²SCAN single point (4 atoms, 2,662 k-points): 41 s on 4 vCPUs (Intel Xeon).", "Together these used 9.6 vCPU-minutes."]}}